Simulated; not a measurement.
{"subject": "A step of wet etching: the Si–O bond of Si(CH₃)₂–O in the ring Si(CH₃)₂O(SiH₂O), attacked in water by water, helped by H₃PO₄, with 3 further water molecules", "context": "The cluster is a free molecule that stands for one site of a low-k organosilicate, with no lattice to hold it. The etchant is met in hot phosphoric acid. Clusters and etchants are crossed systematically, so this needn't be a workable etch, and one step's rate isn't a film's etch rate.", "cluster_smiles": "C[Si:1]1(C)O[SiH2][O:2]1", "etchant_smiles": "[OH2:3].OP(O)(O)=O", "numbered_atoms": "1 is the centre, 2 leaves it, and 3 or an atom like it attacks. Protons on N, O, S and halogens are free to move, so the names are of the starting forms.", "total_charge": 0, "method": {"search": "A learned potential (OrbMol-v2), with a correction for the solvent that we fitted to DFT, searched at random for the complexes, intermediates and saddles, with protons passing directly or by way of the other molecules. It kept only paths on which the named etchant breaks the named bond, though a water may bind the centre too, and which leave the cluster's other bonds whole. So an attack by another of the molecules, on another bond or on a capping group may be faster. Most of that search ran on a quicker network that we taught to copy the potential, which then refined the lowest. All structures are closed shells, so no path by way of radicals, or of the solid's own electrons and holes, was searched.", "structures_and_vibrations": "B3LYP-D4 in PySCF, in a C-PCM continuum of water with SMD's radii (but at least 2 Å for metals), then converged the lowest candidates, followed each saddle downhill to both its ends by relaxations in short steps, and gave the vibrations, by differences of its forces. Its basis is def2-SVP on H to F, and def2-TZVP on heavier atoms without the main groups' f functions, with diffuse functions on N, chalcogens and halogens. Every structure, vibration and energy here is from DFT or beyond. ", "energies": "Final energies are single points by PySCF, in the def2-TZVPD basis with density fitting, in SMD's continuum of water at 25 °C, with SMD18's radii for Br and I and at least 2 Å for each metal. Elements past Kr have def2's scalar-relativistic core potentials, and there is no other relativity, no spin–orbit coupling and no counterpoise correction. The second continuum is C-PCM, with 1.2 times the van der Waals radii (1.32 Å for H, and at least 2.4 Å for metals) and no surface tensions. The values in a vacuum are on the same structures. There most ions with two or more negative charges don't bind their last electrons, which only the basis holds in. CCSD(T) is a composite estimate of its basis limit in a vacuum, with ωB97M-V's solvation energy added: Hartree–Fock in quadruple zeta, MP2's correlation extrapolated from triple and quadruple zeta (both by PySCF), and Psi4's DLPNO-CCSD(T) less its local MP2 in triple zeta, with its normal cut-offs, but for a tight one on pairs and looser ones on triples. The bases are jun-cc-pV(n+d)Z for H, B to F and Al to Cl, cc-pwCVnZ for the d block, and aug-cc-pwCVnZ less its highest diffuse shell for the heavier p block, with core potentials from Cu on. The d block's outer cores and the heavier p block's d shells are correlated, and other cores are frozen. On 14 small reactions of ours, the local approximation was 0.014 eV (0.6% of their mean size) from canonical CCSD(T) on average, and at most 0.04 eV (3%), and bound every complex a little too weakly.", "charges_and_bond_orders": "Charges, Wiberg's bond orders (both in intrinsic atomic orbitals) and frontier levels are ωB97M-V's in SMD. Atoms are numbered by their lines in that point's own structure, and angles are in degrees.", "free_energies": "A free energy adds to each method's energy the zero-point and thermal terms of a rigid rotor and harmonic oscillator, with Grimme's free-rotor entropy for soft modes, at 1 mol/L. Each state is the lowest arrangement that was found for it, with no symmetry number or entropy of conformers, so values are for one bond. Changes of conformer and of hydrogen bonds, the moves of protons away from an intermediate's centre or within the reactants' and products' complexes, and a metal's uptake of water are all taken to be fast.", "barriers_and_rates": "The barrier is the largest rise in free energy along the path, from the separate reactants, their complex, or any intermediate that is reached before that rise's top. B3LYP-D4, with estimated thermal terms, judges which minima off the path are so reached. But where such a minimum seemed deep enough to raise the barrier, and its way in lay within about 30 kJ/mol of that top, ωB97M-V at 25 °C settles it for all methods. Every method's barrier is along the path that is lowest by ωB97M-V, which needn't be its own lowest. Rates are Eyring's, with no tunnelling or recrossing. The continuum is that of pure water at 25 °C at every temperature, which is a rough stand-in for a hot or concentrated bath, and its own entropy is counted in the energy. Bringing molecules together costs a gas's entropy here, so a barrier from the separate reactants probably grows too fast with temperature, by roughly 15 kJ/mol in 100 K, and these rates give no reliable activation energy."}, "known_errors": "These calculations missed their check against measurements, in every method. On 31 measured rates of molecules in water, ωB97M-V's barriers are 13 kJ/mol (17%) off on average, which is over a hundredfold in rate. It orders 49 of 53 clearly different pairs of molecules' rates rightly, but its differences are about as far off as the measured ones are large. Against 19 etch rates of Si, Ge and their compounds, each taken as one site's barrier, it's 27 kJ/mol (30%) off, and orders only 16 of 21 clear pairs rightly, so it doesn't predict selectivities. Its 22 activation energies are 30 kJ/mol (51%) too low on average. No molecule tested an oxidation, fluoride's attack on Si, or any bond of Si or Ge but Si–O, and nothing tested HfO₂, ZrO₂, a low-k film or any III–V compound but AlN. For Si–O bonds, ωB97M-V's barriers are 13 kJ/mol (19%) too high on average for four methylsiloxanes with H₃O⁺ and OH⁻, but 30 (30%) too low against six etch rates of silica. Water's own path also runs in such a bath, so a barrier above water's doesn't mean that this etchant slows the step. In our own tests, three new searches in place of the one, with an earlier and less thorough way of following them up, moved 102 barriers by 4 kJ/mol (6%) on average, 13 of them by over 10, and by at most 26. Converging and vibrating the structures again in a triple-zeta basis on every atom moved 21 smaller cases' barriers by 1.2 kJ/mol (1.4%) on average, and by at most 4. The forces leave out the grid's response. Adding it, on a finer grid, moved 34 structures' free energies by 0.3 kJ/mol on average (0.4% of a typical barrier), and by at most 3.", "separate_reactants": {"about": "The zero of every level is the cluster alone at 1 mol/L, and the etchant together with its waters at 1 mol/L, each in the continuum.", "cluster": {"centre": "Si2", "centre's_charge": 1.71, "centre's_neighbours": [{"atoms": "Si2–O6", "group": "O(Si), which leaves", "length_ang": 1.71, "bond_order": 0.67, "charge": -1.05, "hydrogen_bonds_accepted": 0}, {"atoms": "Si2–C1", "group": "CH₃", "length_ang": 1.841, "bond_order": 0.84, "charge": -0.92, "angle_from_the_leaving_atom": 113}, {"atoms": "Si2–C3", "group": "CH₃", "length_ang": 1.841, "bond_order": 0.84, "charge": -0.92, "angle_from_the_leaving_atom": 113}, {"atoms": "Si2–O4", "group": "O(Si)", "length_ang": 1.71, "bond_order": 0.67, "charge": -1.05, "hydrogen_bonds_accepted": 0, "angle_from_the_leaving_atom": 87}], "highest_filled_eV": -10.425, "lowest_empty_eV": 1.013}, "etchant_with_its_waters": {"molecules": "H₃PO₄ + 4 H₂O", "highest_filled_eV": -11.133}}, "mechanism": "associative: the centre takes a new group, and the bond breaks afterwards", "lowest_path_found": [{"point": "the reactants' complex", "molecules": "Si₂C₂H₈O₂ + H₃PO₄ + 4 H₂O", "free_energy_at_25_C_kJ_per_mol": {"ωB97M-V": 24.7, "PBE0-D3(BJ)": 19.4, "r²SCAN-D4": 21.9, "LC-ωPBE-D3(BJ)": 21.8, "ωB97M-V in C-PCM": 31.3}, "energy_without_thermal_terms_by_ωB97M-V_kJ_per_mol": -30.5, "centre": "Si2", "centre's_charge": 1.7, "centre's_neighbours": [{"atoms": "Si2–O6", "group": "O(Si), which leaves", "length_ang": 1.729, "bond_order": 0.63, "charge": -0.99, "hydrogen_bonds_accepted": 2}, {"atoms": "Si2–C1", "group": "CH₃", "length_ang": 1.836, "bond_order": 0.85, "charge": -0.92, "angle_from_the_leaving_atom": 113}, {"atoms": "Si2–C3", "group": "CH₃", "length_ang": 1.837, "bond_order": 0.85, "charge": -0.92, "angle_from_the_leaving_atom": 112}, {"atoms": "Si2–O4", "group": "O(Si)", "length_ang": 1.706, "bond_order": 0.68, "charge": -1.03, "hydrogen_bonds_accepted": 0, "angle_from_the_leaving_atom": 87}], "imaginary_modes_counted_as_real_per_cm": ["5i"]}, {"point": "saddle 1", "what": "Between the two ends of its descents, Si2–O14 forms.", "unstable_mode_per_cm": "51i", "that_mode_mostly_changes": ["Si2–O14"], "free_energy_at_25_C_kJ_per_mol": {"ωB97M-V": 34.8, "PBE0-D3(BJ)": 32.8, "r²SCAN-D4": 32.8, "LC-ωPBE-D3(BJ)": 34.4, "ωB97M-V in C-PCM": 39.3}, "energy_without_thermal_terms_by_ωB97M-V_kJ_per_mol": -21.4, "note": "By ωB97M-V, with the thermal terms, it lies under a neighbouring minimum, and so is no barrier from that side.", "centre": "Si2", "centre's_charge": 1.69, "centre's_neighbours": [{"atoms": "Si2–O6", "group": "O(Si), which leaves", "length_ang": 1.734, "bond_order": 0.63, "charge": -0.98, "hydrogen_bonds_accepted": 2}, {"atoms": "Si2–C1", "group": "CH₃", "length_ang": 1.839, "bond_order": 0.85, "charge": -0.91, "angle_from_the_leaving_atom": 113}, {"atoms": "Si2–C3", "group": "CH₃", "length_ang": 1.84, "bond_order": 0.85, "charge": -0.91, "angle_from_the_leaving_atom": 116}, {"atoms": "Si2–O4", "group": "O(Si)", "length_ang": 1.716, "bond_order": 0.66, "charge": -1.04, "hydrogen_bonds_accepted": 0, "angle_from_the_leaving_atom": 86}, {"atoms": "Si2–O14", "group": "OH₂", "length_ang": 3.129, "bond_order": 0.04, "charge": -0.81, "hydrogen_bonds_accepted": 0, "angle_from_the_leaving_atom": 75}]}, {"point": "intermediate 1", "what": "an adduct", "molecules": "Si₂C₂H₁₀O₃ + H₃PO₄ + 3 H₂O", "free_energy_at_25_C_kJ_per_mol": {"ωB97M-V": 36.4, "PBE0-D3(BJ)": 35.1, "r²SCAN-D4": 33.7, "LC-ωPBE-D3(BJ)": 36.3, "ωB97M-V in C-PCM": 43.6}, "energy_without_thermal_terms_by_ωB97M-V_kJ_per_mol": -28.1, "centre": "Si2", "centre's_charge": 1.65, "centre's_neighbours": [{"atoms": "Si2–O6", "group": "O(Si), which leaves", "length_ang": 1.756, "bond_order": 0.62, "charge": -0.97, "hydrogen_bonds_accepted": 2}, {"atoms": "Si2–C1", "group": "CH₃", "length_ang": 1.854, "bond_order": 0.84, "charge": -0.9, "angle_from_the_leaving_atom": 117}, {"atoms": "Si2–C3", "group": "CH₃", "length_ang": 1.857, "bond_order": 0.84, "charge": -0.9, "angle_from_the_leaving_atom": 119}, {"atoms": "Si2–O4", "group": "O(Si)", "length_ang": 1.792, "bond_order": 0.55, "charge": -1.06, "hydrogen_bonds_accepted": 0, "angle_from_the_leaving_atom": 83}, {"atoms": "Si2–O14", "group": "OH₂", "length_ang": 2.177, "bond_order": 0.25, "charge": -0.71, "hydrogen_bonds_accepted": 0, "angle_from_the_leaving_atom": 83}]}, {"point": "saddle 2", "what": "Between the two ends of its descents, Si2–O6 breaks, H24 moves from O13 to O14 and H27 moves from O10 to O6.", "unstable_mode_per_cm": "144i", "that_mode_mostly_changes": ["Si2–O6"], "free_energy_at_25_C_kJ_per_mol": {"ωB97M-V": 46.8, "PBE0-D3(BJ)": 44.1, "r²SCAN-D4": 40.7, "LC-ωPBE-D3(BJ)": 43.5, "ωB97M-V in C-PCM": 56.2}, "energy_without_thermal_terms_by_ωB97M-V_kJ_per_mol": -16.6, "centre": "Si2", "centre's_charge": 1.64, "centre's_neighbours": [{"atoms": "Si2–O6", "group": "O(Si), which leaves", "length_ang": 2.14, "bond_order": 0.29, "charge": -0.99, "hydrogen_bonds_accepted": 2}, {"atoms": "Si2–C1", "group": "CH₃", "length_ang": 1.854, "bond_order": 0.85, "charge": -0.9, "angle_from_the_leaving_atom": 94}, {"atoms": "Si2–C3", "group": "CH₃", "length_ang": 1.853, "bond_order": 0.84, "charge": -0.9, "angle_from_the_leaving_atom": 90}, {"atoms": "Si2–O4", "group": "O(Si)", "length_ang": 1.703, "bond_order": 0.68, "charge": -1.0, "hydrogen_bonds_accepted": 1, "angle_from_the_leaving_atom": 77}, {"atoms": "Si2–O13", "group": "OH₂", "length_ang": 1.877, "bond_order": 0.44, "charge": -0.7, "hydrogen_bonds_accepted": 0, "angle_from_the_leaving_atom": 169}], "other_changing_bonds": [{"atoms": "O6–H27", "length_ang": 1.459, "bond_order": 0.21}, {"atoms": "O10–H27", "length_ang": 1.048, "bond_order": 0.61}, {"atoms": "O13–H24", "length_ang": 1.04, "bond_order": 0.62}, {"atoms": "O14–H24", "length_ang": 1.497, "bond_order": 0.21}]}, {"point": "the products' complex", "molecules": "Si₂C₂H₁₀O₃ + H₃PO₄ + 3 H₂O", "free_energy_at_25_C_kJ_per_mol": {"ωB97M-V": -77.0, "PBE0-D3(BJ)": -81.6, "r²SCAN-D4": -84.8, "LC-ωPBE-D3(BJ)": -79.9, "ωB97M-V in C-PCM": -83.0}, "energy_without_thermal_terms_by_ωB97M-V_kJ_per_mol": -132.0, "centre": "Si2", "centre's_charge": 1.72, "centre's_neighbours": [{"atoms": "Si2–O6", "group": "OH(Si), which leaves", "length_ang": 3.842, "bond_order": 0, "charge": -0.91, "hydrogen_bonds_accepted": 1}, {"atoms": "Si2–C1", "group": "CH₃", "length_ang": 1.85, "bond_order": 0.82, "charge": -0.93}, {"atoms": "Si2–C3", "group": "CH₃", "length_ang": 1.851, "bond_order": 0.82, "charge": -0.93}, {"atoms": "Si2–O4", "group": "O(Si)", "length_ang": 1.654, "bond_order": 0.71, "charge": -1.01, "hydrogen_bonds_accepted": 0}, {"atoms": "Si2–O13", "group": "OH", "length_ang": 1.669, "bond_order": 0.72, "charge": -0.87, "hydrogen_bonds_accepted": 1}], "imaginary_modes_counted_as_real_per_cm": ["141i"]}], "barrier": {"at_25_C_kJ_per_mol": {"ωB97M-V": 46.8, "PBE0-D3(BJ)": 44.1, "r²SCAN-D4": 40.7, "LC-ωPBE-D3(BJ)": 43.5, "ωB97M-V in C-PCM": 56.2}, "range_over_the_methods_kJ_per_mol": 15.5, "that_range_as_percent_of_ωB97M-V's_barrier": 33, "by_ωB97M-V_it_runs": "from the separate reactants to saddle 2", "its_parts_by_ωB97M-V_kJ_per_mol": {"energy_in_a_vacuum": 14.7, "the_continuum": -31.3, "zero_point_energy": 7.7, "thermal_enthalpy": -1.4, "minus_T_times_entropy": 57.1}, "the_same_rise_by_the_structures'_B3LYP-D4_kJ_per_mol": 38.3}, "rates": [{"celsius": 25, "barrier_by_ωB97M-V_kJ_per_mol": 46.8, "log10_of_the_rate_per_second_with_1_mol_per_L_of_etchant": {"ωB97M-V": 4.6, "PBE0-D3(BJ)": 5.1, "r²SCAN-D4": 5.7, "LC-ωPBE-D3(BJ)": 5.2, "ωB97M-V in C-PCM": 2.9}, "log10_of_the_dilute_rate_constant_from_the_separate_reactants_by_ωB97M-V_L_per_mol_s": 4.6}, {"celsius": 80, "barrier_by_ωB97M-V_kJ_per_mol": 57.9, "log10_of_the_rate_per_second_with_1_mol_per_L_of_etchant": {"ωB97M-V": 4.3, "PBE0-D3(BJ)": 4.7, "r²SCAN-D4": 5.2, "LC-ωPBE-D3(BJ)": 4.8, "ωB97M-V in C-PCM": 2.9}}, {"celsius": 160, "barrier_by_ωB97M-V_kJ_per_mol": 74.1, "log10_of_the_rate_per_second_with_1_mol_per_L_of_etchant": {"ωB97M-V": 4.0, "PBE0-D3(BJ)": 4.4, "r²SCAN-D4": 4.8, "LC-ωPBE-D3(BJ)": 4.4, "ωB97M-V in C-PCM": 2.9}}], "net_reaction": {"about": "That bond's reaction with the neutral reagent, between separate molecules in the continuum with no explicit water, each at 1 mol/L but for water, which is pure. Against eight measured equilibria, ωB97M-V's net reactions are 28 kJ/mol (109%) too favourable for the four in which HF replaces a borate's OH, and 6 (47%) off on average for the rest.", "smiles": "C[Si]1(C)O[SiH2]O1 + O >> C[Si](C)(O)O[SiH2]O", "free_energy_at_25_C_kJ_per_mol": {"ωB97M-V": -78.6, "PBE0-D3(BJ)": -77.4, "r²SCAN-D4": -82.1, "LC-ωPBE-D3(BJ)": -77.0, "CCSD(T)": -79.1, "ωB97M-V in C-PCM": -83.6}, "energy_without_thermal_terms_by_ωB97M-V_kJ_per_mol": -103.8}, "other_saddles_or_held_points": {"about": "These are the structures' own B3LYP-D4 energies, with no thermal terms, above the reactants' complex. None is on the paths above.", "list": [{"between": ["intermediate 1", "an adduct"], "is_a_saddle": true, "energy_kJ_per_mol": 30.0, "changing_bonds_ang": ["O–H 1.10", "O–H 1.35"]}, {"between": ["the products' complex", "an adduct"], "is_a_saddle": true, "energy_kJ_per_mol": 31.3, "changing_bonds_ang": ["Si–O 2.20"]}, {"between": ["the reactants' complex", "an adduct"], "is_a_saddle": true, "energy_kJ_per_mol": 31.5, "changing_bonds_ang": ["Si–O 1.95", "O–H 1.16", "O–H 1.27"]}]}, "starts_in_the_search": 9420, "doubts": ["Some of these results are doubtful; see the notes after them."], "series": ["Si(CH₃)₂ in a ring of O and SiH₂, in which what changes is the ring's size", "Si(CH₃)₂–O in the ring Si(CH₃)₂O(SiH₂O) with each etchant"], "structures_ang": {"the separate cluster": ["C 1.125 1.168 1.048", "Si 0.122 0.085 -0.052", "C 0.651 0.072 -1.816", "O -1.561 0.318 0.138", "Si -1.759 -1.229 0.760", "O -0.108 -1.485 0.586", "H 0.759 1.131 2.085", "H 1.082 2.212 0.694", "H 2.181 0.851 1.033", "H 0.601 1.091 -2.234", "H 1.694 -0.275 -1.897", "H 0.010 -0.589 -2.418", "H -2.584 -2.106 -0.092", "H -2.213 -1.246 2.164"], "the reactants' complex": ["C -0.360 -2.721 0.951", "Si 0.150 -2.024 -0.669", "C 1.912 -1.521 -0.807", "O -0.371 -2.972 -1.988", "Si -1.411 -1.789 -2.549", "O -0.933 -0.808 -1.251", "O -1.637 0.015 2.774", "O 2.428 2.346 1.311", "P 0.990 2.212 1.926", "O -0.044 2.883 0.938", "O 0.708 0.662 1.903", "O 0.905 2.844 3.261", "O 2.608 1.953 -1.238", "O -0.116 1.792 -1.455", "O -2.907 0.302 0.403", "H -0.089 -2.035 1.767", "H 0.164 -3.676 1.119", "H -1.445 -2.903 0.983", "H 2.150 -0.760 -0.048", "H 2.563 -2.394 -0.632", "H 2.130 -1.111 -1.805", "H -2.834 -2.162 -2.484", "H -1.030 -1.226 -3.857", "H 3.017 1.102 -1.458", "H -2.184 0.140 1.954", "H 2.527 2.155 0.313", "H -0.113 2.469 0.021", "H -0.207 0.396 2.272", "H 1.653 1.851 -1.468", "H -2.220 -0.053 -0.201", "H -0.450 0.864 -1.424", "H -0.625 2.245 -2.144", "H -2.971 1.243 0.179", "H -1.957 0.680 3.403"], "saddle 1": ["C 1.247 1.866 0.765", "Si 2.208 0.298 0.740", "C 2.835 -0.353 2.343", "O 3.517 0.386 -0.366", "Si 2.887 -0.785 -1.368", "O 1.537 -0.883 -0.338", "O 0.077 -3.194 0.214", "O -2.122 -2.320 -0.802", "P -2.117 -0.797 -1.149", "O -0.704 -0.417 -1.741", "O -2.237 -0.073 0.246", "O -3.181 -0.437 -2.117", "O -3.623 2.282 -2.315", "O -0.338 -0.763 2.218", "O -2.303 2.479 0.051", "H 1.893 2.677 1.139", "H 0.907 2.131 -0.248", "H 0.373 1.788 1.427", "H 2.080 -0.301 3.139", "H 3.705 0.254 2.645", "H 3.170 -1.397 2.233", "H 3.666 -2.035 -1.402", "H 2.523 -0.307 -2.713", "H 0.452 -3.909 -0.324", "H 0.685 -2.430 0.093", "H -1.262 -2.700 -0.389", "H 0.079 -0.581 -1.145", "H -2.240 0.957 0.202", "H -3.549 1.298 -2.314", "H -4.572 2.467 -2.246", "H -0.370 -0.051 2.873", "H -1.034 -0.531 1.572", "H -1.411 2.824 -0.107", "H -2.779 2.556 -0.818"], "intermediate 1": ["C 1.190 1.934 0.848", "Si 1.942 0.240 0.919", "C 2.741 -0.424 2.457", "O 3.384 0.455 -0.122", "Si 2.895 -0.647 -1.234", "O 1.472 -0.884 -0.346", "O 0.072 -3.200 0.206", "O -2.162 -2.291 -0.698", "P -2.121 -0.784 -1.111", "O -0.730 -0.491 -1.793", "O -2.126 0.001 0.260", "O -3.230 -0.420 -2.025", "O -3.683 2.282 -2.313", "O 0.080 -0.418 1.837", "O -2.366 2.524 0.038", "H 1.991 2.687 0.915", "H 0.687 2.071 -0.124", "H 0.459 2.118 1.647", "H 2.167 -0.186 3.364", "H 3.758 -0.015 2.556", "H 2.828 -1.522 2.387", "H 3.714 -1.874 -1.311", "H 2.613 -0.111 -2.582", "H 0.409 -3.950 -0.309", "H 0.683 -2.450 0.015", "H -1.291 -2.690 -0.332", "H 0.076 -0.633 -1.214", "H -2.202 1.033 0.185", "H -3.603 1.298 -2.280", "H -4.634 2.463 -2.257", "H -0.732 -0.271 1.297", "H 0.066 -1.363 2.062", "H -1.497 2.930 -0.115", "H -2.849 2.586 -0.829"], "saddle 2": ["C 1.410 0.926 1.602", "Si 0.900 -0.245 0.257", "C 0.536 0.317 -1.471", "O 0.508 -1.840 0.706", "Si -1.100 -1.702 1.159", "O -1.179 -0.125 0.750", "O -2.897 0.706 -1.146", "O -3.249 2.947 0.072", "P -2.202 3.170 1.217", "O -2.032 1.851 2.036", "O -0.850 3.373 0.386", "O -2.561 4.316 2.079", "O 2.674 -0.720 -0.129", "O 3.048 -2.281 -2.091", "O 1.225 -3.923 -0.995", "H 2.068 1.702 1.177", "H 0.559 1.414 2.092", "H 1.990 0.384 2.367", "H 1.453 0.531 -2.040", "H -0.082 1.226 -1.442", "H -0.035 -0.458 -2.007", "H -1.951 -2.601 0.349", "H -1.280 -1.981 2.601", "H 2.856 -1.326 -0.954", "H -2.429 0.813 -1.989", "H -3.131 2.082 -0.467", "H -1.675 1.012 1.518", "H -0.042 3.397 0.927", "H 3.207 -1.066 0.608", "H 0.937 -3.232 -0.355", "H 2.746 -1.892 -2.927", "H 2.370 -2.968 -1.850", "H 0.434 -4.128 -1.517", "H -2.224 0.322 -0.521"], "the products' complex": ["C 2.421 -0.599 0.887", "Si 1.573 -1.153 -0.661", "C 2.690 -1.872 -1.949", "O 0.421 -2.289 -0.317", "Si -0.778 -2.756 0.692", "O -1.934 -1.594 0.845", "O -2.969 -0.101 -1.239", "O -2.494 2.047 0.053", "P -1.253 1.985 1.004", "O -1.180 0.735 1.819", "O 0.052 2.222 0.153", "O -1.420 3.301 1.833", "O 0.799 0.197 -1.263", "O -1.027 -0.145 -3.236", "O 0.346 3.748 3.684", "H 3.163 0.186 0.667", "H 1.693 -0.193 1.607", "H 2.945 -1.443 1.364", "H 3.184 -2.783 -1.573", "H 3.471 -1.149 -2.235", "H 2.120 -2.139 -2.854", "H -1.448 -3.932 0.104", "H -0.190 -3.064 2.017", "H 0.178 0.084 -2.027", "H -2.327 -0.151 -1.983", "H -2.690 1.186 -0.487", "H -1.665 -0.724 1.265", "H -1.097 0.564 -3.895", "H 0.357 1.422 -0.395", "H -0.726 3.457 2.557", "H 0.153 3.248 4.494", "H -0.936 -0.964 -3.750", "H 1.225 3.439 3.407", "H -2.660 -0.771 -0.587"]}, "notes_on_the_results": {"doubts": ["For the products' complex: a further imaginary mode of 141i cm⁻¹ remained, though it was pushed along that mode and relaxed again."]}, "run_times": ["search by a learned potential (OrbMol-v2) plus a model of solvation (34 atoms): 1,187 s on 32 vCPUs (AMD EPYC).", "convergence of saddles, with the descents to their ends, by B3LYP-D4 in C-PCM water, in PySCF, 5 runs (34 atoms): 616 to 1,636 s each on 16 vCPUs (AMD EPYC, Intel Xeon).", "relaxation of the lowest candidates by B3LYP-D4 in C-PCM water, in PySCF, 4 runs (34 atoms): 177 to 918 s each on 16 vCPUs (AMD EPYC, Intel Xeon).", "vibrations by B3LYP-D4 in C-PCM water, in PySCF, 5 runs (34 atoms): 1,126 to 1,605 s each on 32 vCPUs (AMD EPYC, Intel Xeon).", "def2-TZVPD single points in PySCF, in four functionals in SMD water, and in ωB97M-V also in C-PCM and a vacuum, 7 runs (34 atoms): 992 to 1,500 s each on 8 vCPUs (AMD EPYC).", "search by a learned potential (OrbMol-v2) plus a model of solvation, 3 runs (14 to 20 atoms): 17 to 636 s each on 16 vCPUs (AMD EPYC, Intel Xeon).", "relaxation of the lowest candidates by B3LYP-D4 in C-PCM water, in PySCF, 3 runs (3 to 17 atoms): 17 to 349 s each on 4 vCPUs (AMD EPYC).", "vibrations by B3LYP-D4 in C-PCM water, in PySCF, 2 runs (3 to 14 atoms): 7 to 333 s each on 4 vCPUs (AMD EPYC).", "relaxation of the lowest candidates by B3LYP-D4 in C-PCM water, in PySCF (20 atoms): 182 s on 8 vCPUs (AMD EPYC).", "vibrations by B3LYP-D4 in C-PCM water, in PySCF, 2 runs (17 to 20 atoms): 228 to 343 s each on 16 vCPUs (AMD EPYC, Intel Xeon).", "search by a learned potential (OrbMol-v2) plus a model of solvation (3 atoms): 10 s on 4 vCPUs (AMD EPYC).", "def2-TZVPD single points in PySCF, in four functionals in SMD water, and in ωB97M-V also in C-PCM and a vacuum, 4 runs (3 to 20 atoms): 18 to 464 s each on 4 vCPUs (AMD EPYC, Intel Xeon)."]}